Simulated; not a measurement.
{"formula": "Y2MnC4", "space_group": "P-1", "property": "Bader charges", "method": {"name": "r²SCAN, with Bader's analysis of the density", "program": "our DFT code", "known_error": "In our tests on over 100 crystals, our DFT code's and VASP's mean charges of an element differed by 0.01 e in the median, and by about 0.3 e at most, in perchlorates, where our DFT code's match a calculation with all the electrons."}, "notes": ["Sites are numbered by element in the order of the structure's list, and are given only where an element's atoms differ by 0.05 e or more.", "A Bader charge is not an oxidation state: in a salt it's usually smaller, and in an alloy it also counts how the atoms share the space.", "Our own script averages the atoms' charges, and gives any maximum of the density on a bond between two like atoms of a non-metal or metalloid to those atoms.", "Electrons between the atoms, as in an electride, count as an atom's unless the density has a maximum there.", "The remaining notes are on the crystal's structure and ground state.", "r²SCAN can give a metal moments that are too large, or that the real one lacks, and can choose the wrong order."], "structure": {"cell": {"a": 5.108, "b": 6.597, "c": 6.625, "alpha": 70.46, "beta": 67.48, "gamma": 67.85}, "sites": [["Y", "2i", 0.1461, 0.2008, 0.0107], ["Y", "2i", 0.3505, 0.4894, 0.3006], ["Mn", "2i", 0.2482, 0.0041, 0.5009], ["C", "2i", 0.0532, 0.7436, 0.5945], ["C", "2i", 0.1311, 0.5298, 0.714], ["C", "2i", 0.3719, 0.781, 0.9722], ["C", "2i", 0.4129, 0.9071, 0.7598]], "relaxed_in": "r²SCAN", "starting_structure": "a calculated one from the Materials Project"}, "values": {"mean_charges_e": {"Y": 1.87, "Mn": 0.85, "C": -1.15}, "charges_of_unlike_sites_e": {"C1": -1.11, "C2": -1.19, "C3": -1.2, "C4": -1.1}, "mean_basin_volumes_Å3": {"Y": 13.9, "Mn": 11.8, "C": 13.4}}, "ground_state": {"method": "r²SCAN", "program": "our DFT code", "energy_above_hull_meV_per_atom": 23, "magnetic_order": "antiferromagnetic"}, "notes_on_the_results": {"notes": ["The remaining notes are on the crystal's structure and ground state.", "The crystal's relaxation began in space group Ibam with 14 atoms in the primitive cell, and didn't keep that symmetry."]}, "run_times": {"this_property": ["Our DFT code, r²SCAN single point with Bader charges (28 atoms, 280 k-points, spin-polarised): 2.2 min on 16 vCPUs (AMD EPYC)."]}}